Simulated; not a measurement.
{"step": "cyclo[CH2CH2CH2CHCHCH]* → chd* + H*", "abbreviations": {"chd": "1,3-cyclohexadiene, C6H8"}, "face": "Al₃Ti(110)", "about": "Part of a network of reactions for the thermal atomic layer deposition of Al3Ti on itself. The slab was cut from the crystal at rev-vdW-DF2's lattice (a = 3.833, c = 8.610 Å), and is 8.1 Å thick, with its lowest 57% of atoms held and Al outermost. In rev-vdW-DF2 it had the lowest surface energy of 23 endings of 9 low-index faces that aren't polar, each in its smallest cell, at chemical potentials midway between those of the film's equilibria with its two neighbouring solids. In rev-vdW-DF2's tests of this slab with Cl, CO and an adatom, a finer k-mesh than the energies' moved an energy of adsorption by up to 0.03 eV (1.9%), a wider cell (where the site was the same) by 0.007 eV (0.5%), and more held layers by 0.07 eV (4.5%), where the percentages are of those energies' mean size.", "method": "Plane-wave PAW DFT in our DFT code. rev-vdW-DF2 made the structures and vibrations, from starts that learned potentials proposed, and r²SCAN+rVV10, optB88-vdW and RPBE are single points on those structures. optB88-vdW is close kin to rev-vdW-DF2, so their agreement shows little, and RPBE has no dispersion, so it binds large fragments too weakly. A star marks what is adsorbed. Each fragment is alone in its cell on a clean face, where a film that grows is crowded and rough. Energies are electronic, with no zero-point energy unless they say so. The slab is Al66Ti18, with its lowest 48 atoms held, in a cell of 1.40 nm² by 25 Å, with a dipole correction. Its k-mesh is 2×2 shifted for structures and 3×3 shifted for energies, which are extrapolated from a Gaussian smearing of 0.2 eV. Each energy had a search for lower electronic states. rev-vdW-DF2's also tested for a magnet, and the other methods have spin only where it found one. Wavenumbers are with the slab held still, so by the reduced mass the stretch of a bond to one of its atoms is too low, by up to about half where that atom is much the lighter. Reactants and products are each at their lowest found, and apart, from runs that aren't among those timed here. Atoms count as bonded within 1.22 times the sum of their covalent radii plus 0.1 Å, and hollows of different stacking aren't told apart.", "search": "The learned potential PET-MAD began 18 scans and 40 guesses with the bonds half made, and refined the lowest, which it also tried at 24 other places. Another learned potential climbed from 32 copies of the lowest tops. DFT tried 3 of the lowest paths, and a lower one may exist. Moves between sites and conformers are taken to be faster than the step. One calculator jumped between all these structures, which is the likely cause of any warning on its trajectory's energy.", "known_errors": ["Against 15 barriers of small molecules on Ru, Rh, Ir and NiAl, derived from measurements (three are those of functionals that match molecular beams, one of them RPBE), the mean absolute error was 0.41 eV (46% of the mean size) in rev-vdW-DF2, 0.50 (55%) in r²SCAN+rVV10, 0.35 (39%) in optB88-vdW and 0.16 (18%) in RPBE. On average rev-vdW-DF2 put the 7 from the gas 0.56 eV (77%) too low, the 5 splittings on the surface 0.29 eV (31%) too low and the 3 recombinations 0.28 eV (22%) too high. In rev-vdW-DF2, 29 differences between them of over 0.2 eV (0.87 on average) were 58% off, and 86% had the right sign. So rev-vdW-DF2 missed our pass mark (0.2 eV and 25%, with differences under 50% off and 85% right in sign). RPBE met it. Trends between faces are barely tested. No measured case had a halogen, a precursor or a large ligand, or was on Mo or a silicide.", "A random 162 steps were searched again on PET-MAD alone, about three times as hard and from another seed. In rev-vdW-DF2 its top was over 0.1 eV lower (about 14% of a typical barrier) in 24, and that much higher in 11. Only 10 of the lower ones were converged saddles that lead to the products, and those were at most 0.5 eV lower.", "As a test of the program alone, VASP made r²SCAN+rVV10 single points on the same structures for 1099 steps of smaller fragments without spin. Its barriers differed from our DFT code's by a mean 0.004 eV (0.6% of their mean size), and by at most 0.03."], "outcome": "The top is a saddle that was converged on DFT's forces, with a negative curvature along its mode. DFT relaxations from its two sides gave the structures before and after it. Those could stop at 0.05 eV/Å, so either may be a shelf and no true minimum.", "top_above_the_reactants_eV": {"rev-vdW-DF2": 1.21, "r²SCAN+rVV10": 1.31, "optB88-vdW": 1.27, "RPBE": 1.44, "range": "0.23 eV, 18% of their mean size (0.10 eV without RPBE)"}, "reaction_energy_eV": {"rev-vdW-DF2": 0.66, "r²SCAN+rVV10": 0.74, "optB88-vdW": 0.66, "RPBE": 0.84, "range": "0.18 eV, 25% of their mean size (0.08 eV without RPBE)", "signs": "agree"}, "rates": {"about": "By transition-state theory, at kT/h over the highest in free energy of the top and the two sides, with no tunnelling, diffusion or count of equivalent paths. Where two fragments meet, a constant is per site, and is to be multiplied by both coverages. The adsorbate's atoms vibrate harmonically on a rigid slab, with imaginary modes and those under 50 cm⁻¹ raised to that, which understates the entropy of what is loosely bound.", "°C": [200, 300, 400], "forward": {"rev-vdW-DF2_zero_point_change_to_the_top_eV": -0.21, "rev-vdW-DF2_prefactor_over_the_top_at_300_°C_per_s": "8.0e+12", "log10_rate_constant_per_s": {"rev-vdW-DF2": [2.2, 4.1, 5.5], "r²SCAN+rVV10": [1.1, 3.2, 4.7], "optB88-vdW": [1.5, 3.6, 5.1], "RPBE": [-0.3, 2.1, 3.8], "range": [2.5, 2.0, 1.7], "range_without_RPBE": [1.1, 0.9, 0.8]}}, "backward": {"rev-vdW-DF2_zero_point_change_to_the_top_eV": -0.04, "rev-vdW-DF2_prefactor_over_the_top_at_300_°C_per_s": "4.7e+12", "log10_rate_constant_per_s": {"rev-vdW-DF2": [7.2, 8.2, 8.9], "r²SCAN+rVV10": [7.1, 8.1, 8.8], "optB88-vdW": [6.7, 7.7, 8.5], "RPBE": [6.8, 7.8, 8.6], "range": [0.5, 0.5, 0.4], "range_without_RPBE": [0.5, 0.5, 0.4]}}}, "in_rev-vdW-DF2": {"apart": {"cyclo[CH2CH2CH2CHCHCH]*": "C to 1 Al (×2)", "chd*": "C to 1 Al (×2)", "H*": "H to 2 Al and 1 Ti"}, "along_the_path": {"before": {"eV_against_the_top_on_the_structures_mesh": -1.21, "parting_C5–H7_Å": 1.11, "bonded": "C to 1 Al (×2)"}, "top": {"eV_against_the_top_on_the_structures_mesh": 0.0, "parting_C5–H7_Å": 1.74, "bonded": "C to 1 Al (×2); H to 1 Ti"}, "after": {"eV_against_the_top_on_the_structures_mesh": -0.62, "parting_C5–H7_Å": 3.08, "bonded": "C to 1 Al (×2); H to 2 Al and 1 Ti"}}, "at_the_top": {"bonds_to_the_slab_Å": {"C3–Al(s)": [2.52], "H7–Ti(s)": [2.0], "C14–Al(s)": [2.11]}, "own_bonds_Å": {"C1–C3": 1.4, "C3–C5": 1.42, "C5–C8": 1.51, "C8–C11": 1.54, "C1–C14": 1.45, "C11–C14": 1.53}, "bader_charge_e": -1.24, "bader_charges_e": {"C1": -0.17, "C3": -0.17, "C5": -0.06, "C8": 0.04, "C11": 0.06, "C14": -0.48}, "work_function_eV": {"clean": 4.3, "with_it": 3.98}, "d_band_centre_of_the_bonded_atoms_when_clean_eV": 1.23, "largest_move_of_a_slab_atom_Å": 0.17, "wavenumbers_cm-1": "889i 49 68 78 155 182 198 263 404 507 527 556 711 722 759 785 826 846 890 894 963 979 1004 1051 1095 1106 1113 1160 1199 1259 1295 1309 1354 1390 1423 1435 1460 2852 2892 2917 2953 3004 3044 3051 3064", "structure_Å": "C1 0.00 0.00 2.29; H2 0.50 -0.97 2.31; C3 0.74 1.18 2.44; H4 1.82 1.17 2.55; C5 0.03 2.41 2.33; H6 0.62 3.33 2.29; H7 -0.45 2.08 0.69; C8 -1.38 2.55 2.85; H9 -1.98 3.14 2.14; H10 -1.35 3.14 3.78; C11 -2.04 1.18 3.11; H12 -1.86 0.89 4.16; H13 -3.13 1.25 2.97; C14 -1.45 0.09 2.21; H15 -1.95 -0.88 2.31; Al(s) 1.10 0.56 0.03; Ti(s) -0.31 2.73 -1.20; Al(s) -1.70 0.56 0.16"}}, "run_times": ["a search for a fragment's poses with the learned potential PET-MAD (99 atoms): 758 s on 16 vCPUs (AMD EPYC).", "a search for a step's saddles with the learned potential PET-MAD (99 atoms): 454 s on 16 vCPUs (AMD EPYC).", "rev-vdW-DF2 search for a saddle and its ends in our DFT code, with the learned potential PET-MAD choosing the steps, 2 runs (99 atoms): 515 to 565 s each on 16 vCPUs (AMD EPYC, Intel Xeon).", "rev-vdW-DF2 relaxation of a slab in our DFT code (84 atoms): 22 s on 16 vCPUs (AMD EPYC).", "rev-vdW-DF2 single point on a slab in our DFT code, with a search for lower electronic states, 3 runs (84 to 99 atoms): 16 to 228 s each on 16 vCPUs (AMD EPYC).", "r²SCAN+rVV10 single point on a slab in our DFT code, with a search for lower electronic states, 2 runs (84 to 99 atoms): 87 to 110 s each on 16 vCPUs (AMD EPYC).", "optB88-vdW single point on a slab in our DFT code, with a search for lower electronic states, 2 runs (84 to 99 atoms): 23 to 68 s each on 16 vCPUs (AMD EPYC).", "RPBE single point on a slab in our DFT code, with a search for lower electronic states, 2 runs (84 to 99 atoms): 21 to 32 s each on 16 vCPUs (AMD EPYC).", "searches for saddles and their ends with a learned potential, and not DFT (99 atoms): 7 s on one shared H100.", "rev-vdW-DF2 force constants of an adsorbate by finite differences in our DFT code, 3 runs (99 atoms): 411 to 487 s each on 16 vCPUs (AMD EPYC)."]}